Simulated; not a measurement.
{"material": "Cr(110) on SiO₂(0001) (quartz structure)", "family": "metal films on oxides and halides", "design": {"metal": "Cr(110)", "substrate": "SiO2(0001)"}, "interface": "Cr(110) on SiO₂(0001) (quartz structure)", "metal_structure": "bcc", "model": "A clean film on a clean face, at 0 K. It is strained to a common cell with at least six of its atoms to a layer, and never to a smaller one or a multiple of that, even where the two lattices match, so it usually meets the face at many different sites. The work of adhesion is the work to part them, or twice the metal's surface energy if that is less. The contact angle follows from it by the Young–Dupré equation.", "method": "r²SCAN+rVV10 with PAW at 450 eV, in our DFT code. The learned potential PET-MAD searched for the face's reconstruction and the film's placing, and DFT relaxed the lowest that it found, with the ceramic's lower half held and the film's outer layers rigid. There is no dipole correction. Each material's crystal and surface energy, and an insulator's band edges, were calculated once beforehand, and aren't among this design's timed runs.", "check_against_measurements": {"summary": "The work of adhesion was compared with published wetting, mostly read at second hand (Harding 1970, Ogino 1973, Li 1992, Gladkikh 2015, and others). Nearly all is of liquid drops, whose works were divided by 0.78, the median ratio of the liquids' measured tensions to the calculated surface energies. On 46 pairs, changes were 0.73 J/m² off, against 0.84 for predicting none, but changes of substrate alone were no better than predicting none, and Fe, Co and Ni on silica came out about 1 J/m² too low. So the least change is supported only for a change of metal. A single contact angle, fitted to all pairs, does better, at 0.60. Pairs that reacted in the laboratory were left out, though some are allowed here, such as Ti on MgO. The angle was not scored, and the height and the barrier are unchecked. Three pairs that were found later, on Y₂O₃ and BaTiO₃, were missed by 0.4 to 0.6 J/m², and leave those figures nearly as they are. Only 16 of the listed crystals were compared, so the rest are unchecked, as are films of Sb, Bi and compounds.", "properties": {"work of adhesion": {"bar": "missed, with an error in a change of 0.73 J/m² where at most 0.45 was allowed, and 73% of signs right where 80% were needed", "least_change_taken_as_resolved": "0.8 J/m²"}}, "failed": {"a work of adhesion's change between two substrates": "an error in a change of 0.68 J/m², against a bar of 0.45 and 0.60 for predicting no change"}}, "warnings": ["This method makes chromium far too magnetic, with 2.4 to 2.8 μB inside test films and a lattice constant of 2.945 Å in our DFT code, and 2.7 μB and 2.950 Å for the crystal in VASP, against a measured 0.62 μB and 2.884 Å (as quoted by Harris-Lee et al. 2021, arXiv:2103.02532). Held nonmagnetic, in cells of other strains, its surface energy was a quarter higher, and its work to part about 0.1 J/m² higher on three oxides and 1.0 higher on one nitride. So its values needn't be real chromium's.", "The pair was screened for reactions by a potential with no spin, which can miss this metal's."], "work_of_adhesion_J_per_m2": 0.28, "work_to_part_J_per_m2": 0.28, "work_to_part_before_sides_relax_J_per_m2": 0.29, "work_to_part_by_PET_MAD_J_per_m2": 0.14, "contact_angle_degrees": 155, "metal_surface_energy_J_per_m2": 3.13, "ceramic_surface_energy_mean_of_both_faces_J_per_m2": 0.79, "area_angstrom2": 61.7, "film_principal_strains": [0.064, -0.0547], "angle_as_laid_between_film_shortest_in_plane_bond_and_face_shortest_repeat_degrees": 0.0, "k_mesh": [5, 2, 1], "electron_barrier_with_HSE06_edges_eV": 2.39, "ceramic_HSE06_gap_on_its_mesh_eV": 7.9, "barrier_range_over_the_middle_atoms_eV": 0.13, "barrier_definition": "The bulk's HSE06 conduction edge, lined up on the electrostatic potential at the slab's middle atoms, less the slab's r²SCAN+rVV10 Fermi level. The range is the span of those atoms' line-ups. That span is between single sites of a thin, relaxed slab, and isn't the mean's error. In 101 test designs the innermost atoms alone moved the mean by at most about 0.25 eV.", "bulk_HSE06_and_r2SCAN_edges_seconds_on_16_CPUs": 21, "structure_relaxed_by_PET_MAD": {"cell_angstrom": [[-2.436, 4.22, 0.0], [-9.746, -8.44, 0.0], [0.0, 0.0, 33.344]], "elements": ["O", "O", "O", "Si", "Si", "Si", "O", "O", "O", "O", "O", "O", "Si", "Si", "Si", "O", "O", "O", "O", "O", "O", "Si", "Si", "Si", "O", "O", "O", "O", "O", "O", "Si", "Si", "Si", "O", "O", "O", "O", "O", "O", "Si", "Si", "Si", "O", "O", "O", "O", "O", "O", "Si", "Si", "Si", "O", "O", "O", "O", "O", "O", "Si", "Si", "Si", "O", "O", "O", "O", "O", "O", "Si", "Si", "Si", "O", "O", "O", "O", "O", "O", "Si", "Si", "Si", "O", "O", "O", "Cr", "Cr", "Cr", "Cr", "Cr", "Cr", "Cr", "Cr", "Cr", "Cr", "Cr", "Cr", "Cr", "Cr", "Cr", "Cr", "Cr", "Cr", "Cr", "Cr", "Cr", "Cr", "Cr", "Cr", "Cr", "Cr", "Cr", "Cr", "Cr", "Cr", "Cr", "Cr", "Cr", "Cr", "Cr", "Cr", "Cr", "Cr", "Cr", "Cr"], "positions_angstrom": [[-7.899, -6.153, 5.584], [-3.026, 2.287, 5.584], [-5.462, -1.933, 5.584], [-8.488, -4.767, 6.124], [-1.179, -0.547, 6.124], [-6.052, -0.547, 6.124], [-9.962, -7.763, 5.731], [-5.089, 0.677, 5.731], [-7.525, -3.543, 5.731], [-9.951, -4.5, 5.5], [-2.642, -0.28, 5.5], [-7.515, -0.28, 5.5], [-10.864, -3.343, 6.151], [-3.554, 0.877, 6.151], [-5.991, -3.343, 6.151], [-8.633, -4.883, 7.738], [-1.324, -0.663, 7.738], [-6.196, -0.663, 7.738], [-10.732, -3.395, 7.778], [-3.422, 0.825, 7.778], [-5.859, -3.395, 7.778], [-9.812, -4.351, 8.711], [-2.503, -0.132, 8.711], [-7.375, -0.132, 8.711], [-10.775, -5.514, 9.27], [-3.466, -1.294, 9.27], [-8.338, -1.294, 9.27], [-9.106, -3.663, 9.984], [-1.797, 0.557, 9.984], [-4.233, -3.663, 9.984], [-8.447, -2.298, 10.525], [-1.138, 1.922, 10.525], [-3.574, -2.298, 10.525], [-9.405, -6.737, 11.128], [-4.532, 1.703, 11.128], [-6.968, -2.517, 11.128], [-6.96, -5.953, 11.708], [-2.087, 2.487, 11.708], [-4.524, -1.733, 11.708], [-8.44, -6.179, 12.306], [-3.567, 2.261, 12.306], [-6.004, -1.959, 12.306], [-8.93, -4.763, 12.921], [-1.68, -0.579, 12.938], [-6.471, -0.565, 12.999], [-8.418, -7.262, 13.518], [-3.568, 1.162, 13.512], [-5.983, -3.084, 13.494], [-9.914, -4.221, 14.069], [-2.649, -0.021, 14.087], [-5.038, -4.218, 14.125], [-10.8, -5.463, 14.6], [-3.534, -1.21, 14.742], [-8.295, -1.263, 14.718], [-9.101, -3.662, 15.364], [-1.791, 0.558, 15.333], [-4.315, -3.575, 15.445], [-8.574, -2.26, 15.928], [-1.294, 1.991, 15.824], [-3.8, -2.161, 15.995], [-9.734, -6.728, 16.762], [-4.972, 1.748, 16.989], [-7.326, -2.589, 16.943], [-7.194, -5.753, 16.934], [-2.377, 2.694, 16.823], [-4.819, -1.397, 17.034], [-9.62, -6.907, 18.356], [-4.806, 1.741, 18.592], [-7.234, -2.704, 18.551], [-1.344, 1.706, 19.019], [-3.75, -2.132, 19.36], [-8.694, -2.467, 19.236], [-11.382, -4.095, 18.746], [-4.383, 0.284, 19.105], [-6.635, -4.134, 18.967], [-2.258, 2.899, 18.409], [-4.836, -1.178, 18.628], [-7.206, -5.57, 18.526], [-3.714, 2.819, 19.09], [-6.292, -1.558, 19.198], [-8.721, -5.744, 19.025], [-3.467, -1.791, 21.923], [-2.114, 1.0, 21.964], [-4.947, -4.187, 22.036], [-8.725, -2.604, 21.87], [-10.372, -4.907, 21.976], [-4.742, 0.475, 21.958], [-0.77, -1.375, 21.918], [-6.176, -2.034, 21.958], [-7.667, -4.477, 21.999], [-8.972, -7.28, 22.009], [-5.416, -0.826, 23.807], [-3.995, 1.709, 23.826], [-6.909, -3.324, 23.834], [-8.335, -5.886, 23.808], [-9.838, -8.428, 23.824], [-2.764, -0.408, 23.787], [-11.054, -6.292, 23.824], [-4.217, -2.936, 23.791], [-5.672, -5.453, 23.805], [-9.558, -3.764, 23.854], [-3.487, -1.663, 25.762], [-2.025, 0.869, 25.762], [-4.949, -4.195, 25.762], [-8.847, -2.507, 25.762], [-10.309, -5.039, 25.762], [-4.705, 0.447, 25.762], [-0.807, -1.241, 25.762], [-6.167, -2.085, 25.762], [-7.629, -4.617, 25.762], [-9.09, -7.149, 25.762], [-5.436, -0.819, 27.844], [-3.974, 1.713, 27.844], [-6.898, -3.351, 27.844], [-8.36, -5.883, 27.844], [-9.822, -8.415, 27.844], [-2.756, -0.397, 27.844], [-11.04, -6.305, 27.844], [-4.218, -2.929, 27.844], [-5.68, -5.461, 27.844], [-9.578, -3.773, 27.844]]}, "structure_relaxed_by_DFT": {"cell_angstrom": [[-2.436, 4.22, 0.0], [-9.746, -8.44, 0.0], [0.0, 0.0, 33.344]], "elements": ["O", "O", "O", "Si", "Si", "Si", "O", "O", "O", "O", "O", "O", "Si", "Si", "Si", "O", "O", "O", "O", "O", "O", "Si", "Si", "Si", "O", "O", "O", "O", "O", "O", "Si", "Si", "Si", "O", "O", "O", "O", "O", "O", "Si", "Si", "Si", "O", "O", "O", "O", "O", "O", "Si", "Si", "Si", "O", "O", "O", "O", "O", "O", "Si", "Si", "Si", "O", "O", "O", "O", "O", "O", "Si", "Si", "Si", "O", "O", "O", "O", "O", "O", "Si", "Si", "Si", "O", "O", "O", "Cr", "Cr", "Cr", "Cr", "Cr", "Cr", "Cr", "Cr", "Cr", "Cr", "Cr", "Cr", "Cr", "Cr", "Cr", "Cr", "Cr", "Cr", "Cr", "Cr", "Cr", "Cr", "Cr", "Cr", "Cr", "Cr", "Cr", "Cr", "Cr", "Cr", "Cr", "Cr", "Cr", "Cr", "Cr", "Cr", "Cr", "Cr", "Cr", "Cr"], "positions_angstrom": [[-7.899, -6.153, 5.584], [-3.026, 2.287, 5.584], [-5.462, -1.933, 5.584], [-8.488, -4.767, 6.124], [-1.179, -0.547, 6.124], [-6.052, -0.547, 6.124], [-9.962, -7.763, 5.731], [-5.089, 0.677, 5.731], [-7.525, -3.543, 5.731], [-9.951, -4.5, 5.5], [-2.642, -0.28, 5.5], [-7.515, -0.28, 5.5], [-10.864, -3.343, 6.151], [-3.554, 0.877, 6.151], [-5.991, -3.343, 6.151], [-8.633, -4.883, 7.738], [-1.324, -0.663, 7.738], [-6.196, -0.663, 7.738], [-10.732, -3.395, 7.778], [-3.422, 0.825, 7.778], [-5.859, -3.395, 7.778], [-9.812, -4.351, 8.711], [-2.503, -0.132, 8.711], [-7.375, -0.132, 8.711], [-10.775, -5.514, 9.27], [-3.466, -1.294, 9.27], [-8.338, -1.294, 9.27], [-9.106, -3.663, 9.984], [-1.797, 0.557, 9.984], [-4.233, -3.663, 9.984], [-8.447, -2.298, 10.525], [-1.138, 1.922, 10.525], [-3.574, -2.298, 10.525], [-9.405, -6.737, 11.128], [-4.532, 1.703, 11.128], [-6.968, -2.517, 11.128], [-6.96, -5.953, 11.708], [-2.087, 2.487, 11.708], [-4.524, -1.733, 11.708], [-8.44, -6.179, 12.306], [-3.567, 2.261, 12.306], [-6.004, -1.959, 12.306], [-8.925, -4.764, 12.92], [-1.622, -0.551, 12.928], [-6.494, -0.549, 12.922], [-8.434, -7.299, 13.476], [-3.564, 1.135, 13.474], [-6.0, -3.086, 13.474], [-9.929, -4.24, 14.074], [-2.623, -0.022, 14.082], [-5.059, -4.245, 14.08], [-10.785, -5.51, 14.572], [-3.468, -1.288, 14.608], [-8.334, -1.299, 14.6], [-9.15, -3.646, 15.358], [-1.84, 0.586, 15.357], [-4.275, -3.642, 15.355], [-8.588, -2.233, 15.886], [-1.291, 2.01, 15.866], [-3.724, -2.228, 15.888], [-9.736, -6.723, 16.788], [-4.866, 1.672, 16.814], [-7.299, -2.553, 16.818], [-7.178, -5.666, 16.858], [-2.329, 2.798, 16.827], [-4.756, -1.453, 16.864], [-9.62, -6.804, 18.412], [-4.743, 1.61, 18.438], [-7.177, -2.615, 18.442], [-1.337, 1.843, 19.056], [-3.763, -2.395, 19.099], [-8.639, -2.405, 19.099], [-11.462, -4.014, 18.828], [-4.14, 0.185, 18.863], [-6.565, -4.039, 18.862], [-2.299, 2.981, 18.439], [-4.728, -1.261, 18.474], [-7.156, -5.481, 18.469], [-3.795, 2.794, 18.978], [-6.23, -1.439, 19.001], [-8.664, -5.641, 18.982], [-3.461, -1.72, 22.377], [-1.997, 0.817, 22.375], [-4.925, -4.246, 22.374], [-8.822, -2.558, 22.36], [-10.283, -5.095, 22.385], [-4.675, 0.39, 22.405], [-0.78, -1.296, 22.398], [-6.14, -2.134, 22.396], [-7.604, -4.669, 22.403], [-9.062, -7.208, 22.402], [-5.406, -0.873, 24.474], [-3.942, 1.658, 24.474], [-6.869, -3.404, 24.47], [-8.328, -5.938, 24.474], [-9.791, -8.47, 24.474], [-2.724, -0.452, 24.47], [-11.01, -6.36, 24.474], [-4.188, -2.983, 24.473], [-5.65, -5.516, 24.469], [-9.547, -3.827, 24.471], [-3.455, -1.717, 26.563], [-1.994, 0.815, 26.563], [-4.917, -4.249, 26.563], [-8.815, -2.561, 26.563], [-10.277, -5.093, 26.563], [-4.674, 0.393, 26.563], [-0.775, -1.295, 26.563], [-6.135, -2.139, 26.563], [-7.597, -4.671, 26.563], [-9.059, -7.203, 26.563], [-5.404, -0.873, 28.646], [-3.943, 1.659, 28.646], [-6.866, -3.405, 28.646], [-8.328, -5.937, 28.646], [-9.79, -8.469, 28.646], [-2.724, -0.451, 28.646], [-11.008, -6.359, 28.646], [-4.186, -2.983, 28.646], [-5.648, -5.515, 28.646], [-9.546, -3.827, 28.646]]}, "run_times": ["search of a film's placings with PET-MAD (121 atoms): 113 s on 16 vCPUs (Intel Xeon).", "r²SCAN+rVV10 relaxation of a slab in our DFT code (121 atoms): 914 s on 60 vCPUs (AMD EPYC).", "r²SCAN+rVV10 relaxation of a slab in our DFT code, 5 runs (40 to 81 atoms): 44 to 166 s each on 16 vCPUs (AMD EPYC).", "r²SCAN+rVV10 levels of a slab in our DFT code (121 atoms): 49 s on 60 vCPUs (Intel Xeon)."]}